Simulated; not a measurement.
{"formula": "Y2CoZn", "space_group": "Amm2", "property": "electric field gradients and quadrupole couplings", "method": {"name": "r²SCAN", "program": "dft", "known_error": "In our tests on 74 crystals, none a known magnet or with a U, 83 quadrupole couplings lay typically 10% from the measured ones, but small ones can be far off, and in four salts with nearly degenerate d orbitals Fe's Mössbauer splittings were mostly 1.6 to 3 times too large."}, "notes": ["The gradients are for atoms at rest. Vzz is the tensor's principal value of largest size. A coupling is the size of eQVzz/h, for the isotope's tabulated quadrupole moment Q (Stone, IAEA, INDC(NDS)-0833, 2021). A site's number counts its element's sites in the structure's order.", "The gradients are those of the magnetic state, whose order, uneven filling of the orbitals or slight distortion can give a site a gradient or an asymmetry that the structure's symmetry forbids. Where it makes a site's atoms differ, the largest is given. An NQR line leaves out the hyperfine field of that order, which would split it.", "The remaining notes are on the crystal's structure and ground state.", "r²SCAN puts the magnetic metals Cr, Fe and Co too low in energy beside many of their compounds, so one that has been made can seem unstable, most of all where that element is among its competing phases.", "r²SCAN can give a metal moments that are too large, or that the real one lacks, and can choose the wrong order."], "caution": "Some of these results are doubtful; see the notes after them.", "values": {"sites": {"Y1": {"Vzz_1e21_V_per_m2": -1.1, "asymmetry": 0.64}, "Y2": {"Vzz_1e21_V_per_m2": 4.22, "asymmetry": 0.63}, "Co": {"Vzz_1e21_V_per_m2": 3.52, "asymmetry": 0.57, "Vzz_axis": "along b", "isotope": "59Co", "quadrupole_coupling_size_MHz": 35.7, "highest_NQR_line_MHz": 7.39}, "Zn": {"Vzz_1e21_V_per_m2": -5.86, "asymmetry": 0.78, "isotope": "67Zn", "quadrupole_coupling_size_MHz": 17.3, "highest_NQR_line_MHz": 4.75}}}, "structure": {"cell": {"a": 4.389, "b": 3.812, "c": 10.504}, "sites": [["Y", "2a", 0, 0, 0], ["Y", "2b", 0.5, 0, 0.2846], ["Co", "2a", 0, 0, 0.7102], ["Zn", "2b", 0.5, 0, 0.576]], "relaxed_in": "r²SCAN", "starting_structure": "a calculated one from the Alexandria database"}, "ground_state": {"method": "r²SCAN", "program": "dft", "energy_above_hull_meV_per_atom": 75, "magnetic_order": "antiferromagnetic", "kind_of_order_is_decided_in_this_method": false}, "notes_on_the_results": {"notes": ["By Löwdin's projections, Co's d orbitals hold 7.88 electrons, and dxy + dx²−y² − (dxz + dyz)/2 − dz² is +0.06, with z along the axis of Vzz. These counts move charge from anions to cations, so they compare only between sites with like neighbours, and to about 0.03 electron. A positive imbalance makes Vzz more positive, but uneven p orbitals, which aren't counted, often outweigh it.", "At Y1, Y2 and Zn, a coarser mesh of k-points may change the gradient by up to a quarter, or by 0.04 × 10²¹ V/m² where it is small.", "The remaining notes are on the crystal's structure and ground state.", "Another structure of this formula, one built by analogy in space group Fm-3m, lies 51 meV per atom below the crystal.", "The magnetic order is undecided, since the lowest states are too close to rank with confidence.", "Against the structure on which the magnetic orders were first compared, the lowest one's relaxation strains the crystal by up to 2.8%."]}, "run_times": {"this_property": ["r²SCAN single point with electric field gradients, 2 runs (8 atoms, spin-polarised): 63 s (1,080 k-points) and 94 s (2,304 k-points) on 16 vCPUs (Intel Xeon).", "r²SCAN single point (8 atoms, 1,280 k-points, spin-polarised): 79 s on 16 vCPUs (Intel Xeon).", "Together these used 63 vCPU-minutes."]}}